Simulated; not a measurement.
{"formula": "YCo3O6", "space_group": "C2/m", "property": "point defect", "of": {"defect": "interstitial O"}, "method": {"name": "DD-RSH-CAM supercell at one k-point, with the atoms held where r²SCAN left them after a search in PBEsol, and corrected for its size", "program": "VASP 6.6.1, with our DFT code for the band gap and the permittivities, and pydefect 0.10.1 for the correction"}, "notes": ["Charges from 0 to −2 were calculated, in a supercell of 80 atoms whose images lie 9.8 Å apart. There, at one mean-value k-point, away from Γ, VASP relaxed nine defect structures with PBEsol, and then, with r²SCAN, the best at each charge that the defect held. A relaxation stops, often at its first step in the second functional, once it is predicted to gain under 4 meV more in the first or 8 meV in the second, and that gain is counted. One that runs out of steps may have up to 50 meV left. The size correction (after Kumagai and Oba) uses a static permittivity of 11.2 to 11.6 by axis.", "VASP then ran DD-RSH-CAM on four of the defect's structures and on the perfect cell, with the atoms held. Those are the states that were stable in r²SCAN or might become so, and the hybrid hasn't tested any other charge. The valence-band top is the perfect cell's highest level, moved by r²SCAN's step from its k-point to the true top, and the gap of 6.5 eV is DD-RSH-CAM's by our DFT code. DD-RSH-CAM's share of exact exchange falls from 100% at short range to 17% at long range, which is the inverse of the crystal's electronic permittivity, and is half way between at 0.3 Å. Where a band edge is made of d levels whose shell isn't full, DD-RSH-CAM's gap can be far too wide: by 1 to 3 eV in the monoxides from MnO to NiO (Liu et al., 2020, J. Phys.: Condens. Matter 32, 015502). In our tests it is 0.7 eV too wide in TiO₂, whose shell is empty, and in LiCoO₂, whose cobalt has no moment, it is 6.5 eV where HSE06 gives 4.2.", "Each charge's spin was chosen at a k-point that splits degenerate levels, and in PBEsol unless another came close there, so a higher one may be the true one. Only its likeliest places were calculated, so a lower one may have been missed. Only the nearest neighbours are listed, so longer bonds may be left out. The host's Co may turn high-spin beside a defect, which wasn't sought, so lower states may have been missed.", "The remaining notes are on the crystal's structure and ground state.", "The gap in r²SCAN is typically 20 to 30% too narrow, by our tests."], "caution": "Some of these results are doubtful; see the notes after them.", "structure": {"cell": {"a": 4.881, "b": 8.448, "c": 5.452, "beta": 107.28}, "sites": [["Y", "2a", 0, 0, 0], ["Co", "2d", 0, 0.5, 0.5], ["Co", "4h", 0, 0.1682, 0.5], ["O", "4i", 0.2277, 0, 0.6907], ["O", "8j", 0.2319, 0.3345, 0.6928]], "relaxed_in": "r²SCAN", "starting_structure": "a guess, made by putting other elements into another crystal's structure, and relaxing or resizing it with learned potentials"}, "values": {"host_band_gap_eV": 6.54, "stable_charges": [0, -1, -2], "further_charges_may_be_stable": true, "transition_levels": [{"charges": "0/-1", "above_valence_band_eV": 2.87, "below_conduction_band_eV": 3.67}, {"charges": "-1/-2", "above_valence_band_eV": 4.6, "below_conduction_band_eV": 1.94}]}, "ground_state": {"method": "r²SCAN", "program": "our DFT code", "energy_above_hull_meV_per_atom": 5, "magnetic_order": "none"}, "notes_on_the_results": {"notes": ["As the Fermi level rises through the gap, the defect's charge goes from 0 to −1, then −2. (0/−1) lies 2.87 eV above the valence-band top and 3.67 eV below the conduction-band bottom. (−1/−2) lies 4.60 eV above the valence-band top and 1.94 eV below the conduction-band bottom. No positive state was found to be stable in the gap.", "Counting from the valence-band top, the study from r²SCAN's energies, in HSE06's gap of 4.2 eV, has (0/−1) at 2.09 eV; (−1/−2) at 2.69 eV. That puts (0/−1) 2.08 eV and (−1/−2) 1.48 eV below HSE06's conduction-band bottom.", "At a charge of −2, it has 3 Y at 2.26 Å and 6 O at 2.49 Å. At a charge of −1, with one unpaired electron and 69% of the atoms' spin on one O, it has 2 O at 2.08 Å and 2 Y at 2.20 Å. At a charge of 0, it has 2 O at 1.93 Å and 2 Y at 2.28 Å.", "At a charge of 0, DD-RSH-CAM leaves a force of 2.0 eV/Å, net of any in the perfect cell, on an atom, so that state might gain up to some tenths of an eV by relaxing.", "No run was made at a positive charge, since the search stops where PBEsol shows no level of the defect's own for more holes, so such a state isn't ruled out."], "on_the_method": {"known_error": "This sort of defect wasn't checked systematically, but donors' levels deeper than 0.1 eV were 0.4 eV from measured ones on average, and anion vacancies' 0.2 eV."}}, "run_times": {"this_property": ["Our DFT code, r²SCAN DFPT permittivity and Born charges with their ground state (10 atoms, 180 k-points, further k-points of its own for the field's response): 26 s on 16 vCPUs (Intel Xeon).", "Our DFT code, RPA@r²SCAN dielectric matrix at one q-point with its ground state (10 atoms, 5 k-points, 963 empty bands, 150 eV screening cutoff): 13 s on 16 vCPUs (Intel Xeon).", "Our DFT code, DD-RSH-CAM single point (10 atoms, 100 k-points): 37 s on 16 vCPUs (Intel Xeon).", "Our DFT code, DD-RSH-CAM's screened stand-in single point with band energies (10 atoms, 100 k-points, bands at 9 k-points): 89 s on 16 vCPUs (Intel Xeon).", "Our DFT code, r²SCAN single point (10 atoms, 100 k-points): 6 s on 4 vCPUs (Intel Xeon).", "Our DFT code, HSE06 single point with band energies (10 atoms, 100 k-points, bands at 9 k-points): 79 s on 16 vCPUs (Intel Xeon).", "Our DFT code, r²SCAN single point with band energies (10 atoms, 180 k-points, bands at 4 k-points): 9 s on 4 vCPUs (Intel Xeon).", "Our DFT code, r²SCAN DFPT Γ-point phonons, permittivity and Born charges with their ground state (10 atoms, 180 k-points, further k-points of its own for the field's response): 33 s on 16 vCPUs (Intel Xeon).", "pydefect, finite-size charge corrections, 12 runs: 2 to 3 s each on 4 vCPUs (AMD EPYC), summing to 25 s.", "Its runs, timed or not, include those on the perfect crystal, and the semilocal search for the defect's structures."]}}